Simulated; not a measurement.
{"series": "A surface atom desorbs with its end groups (the surface: bare zinc-blende ZnS(110); the earlier steps: 2 × HX on one Zn; what leaves with it: X₂; the atom: Zn)", "what_changes": "the halogen X", "about": "These values are gathered from the members' own records, and the series may have further members that aren't given here. A pair of members is compared in the methods that have both. The methods disagree on it if two put it in opposite orders, each by more than any stated margin, and it's otherwise too close to tell if one is within that margin. Signs are counted likewise. A percentage is null where the mean size is within the margin. Agreement between methods doesn't show that they're right.", "quantities": [{"quantity": "the largest rise on the whole way from the reactants to the products, any desorption included, in eV", "methods_and_checks": ["Plane-wave PAW DFT on slabs in the DFT code, with no zero-point terms. A learned potential proposed the structures, r²SCAN+rVV10 converged them, and any other method is a single point on those. This sort of step hasn't been checked against measurements. Where 17 saddles from the same search were set against experiments, mostly for small molecules on silicon and metals, r²SCAN+rVV10's energy from the gas was off by 0.38 eV on average (70% of their mean size), and too low in 16. RPBE has no dispersion term, so can put a state that dispersion binds, as it does a large adsorbed molecule, far too high. The methods' agreement is therefore also counted without it."], "members": [{"member": "F", "note": "No saddle was found.", "r²SCAN+rVV10": 1.67, "HSE06-D3(BJ)": 1.63, "rev-vdW-DF2": 1.23, "RPBE": 0.48, "ωB97M-V": 1.55}, {"member": "Cl", "note": "No saddle was found.", "r²SCAN+rVV10": 1.24, "HSE06-D3(BJ)": 1.32, "rev-vdW-DF2": 0.95, "RPBE": 0.19, "ωB97M-V": 1.13}, {"member": "Br", "note": "No saddle was found.", "r²SCAN+rVV10": 1.26, "HSE06-D3(BJ)": 1.41, "rev-vdW-DF2": 0.98, "RPBE": 0.15, "ωB97M-V": 1.16}], "agreement": {"margin": 0.03, "all methods but RPBE": {"on_each_member's_sign": {"agree": 3, "disagree": 0}, "on_each_pair's_order": {"agree": 2, "disagree": 0, "too_close_to_tell": 1}}, "all methods": {"on_each_member's_sign": {"agree": 3, "disagree": 0}, "on_each_pair's_order": {"agree": 2, "disagree": 1}}, "HSE06-D3(BJ) against r²SCAN+rVV10": {"on_each_member's_sign": {"agree": 3, "disagree": 0}, "on_each_pair's_order": {"agree": 2, "disagree": 0, "too_close_to_tell": 1}, "mean_difference": 0.0633, "mean_absolute_difference_as_percent_of_the_mean_size": 6.5, "mean_absolute_difference_in_changes_between_members_as_percent_of_their_mean_size": 44.2}, "rev-vdW-DF2 against r²SCAN+rVV10": {"on_each_member's_sign": {"agree": 3, "disagree": 0}, "on_each_pair's_order": {"agree": 2, "disagree": 0, "too_close_to_tell": 1}, "mean_difference": -0.337, "mean_absolute_difference_as_percent_of_the_mean_size": 24.2, "mean_absolute_difference_in_changes_between_members_as_percent_of_their_mean_size": 37.2}, "ωB97M-V against r²SCAN+rVV10": {"on_each_member's_sign": {"agree": 3, "disagree": 0}, "on_each_pair's_order": {"agree": 2, "disagree": 0, "too_close_to_tell": 1}, "mean_difference": -0.11, "mean_absolute_difference_as_percent_of_the_mean_size": 7.9, "mean_absolute_difference_in_changes_between_members_as_percent_of_their_mean_size": 4.7}, "RPBE against r²SCAN+rVV10": {"on_each_member's_sign": {"agree": 3, "disagree": 0}, "on_each_pair's_order": {"agree": 2, "disagree": 0, "too_close_to_tell": 1}, "mean_difference": -1.12, "mean_absolute_difference_as_percent_of_the_mean_size": 80.3, "mean_absolute_difference_in_changes_between_members_as_percent_of_their_mean_size": 32.6}}}, {"quantity": "the reaction energy, in eV", "methods_and_checks": ["Plane-wave PAW DFT on slabs in the DFT code, with no zero-point terms. A learned potential proposed the structures, r²SCAN+rVV10 converged them, and any other method is a single point on those. This sort of step hasn't been checked against measurements. Where 17 saddles from the same search were set against experiments, mostly for small molecules on silicon and metals, r²SCAN+rVV10's energy from the gas was off by 0.38 eV on average (70% of their mean size), and too low in 16. RPBE has no dispersion term, so can put a state that dispersion binds, as it does a large adsorbed molecule, far too high. The methods' agreement is therefore also counted without it."], "members": [{"member": "F", "r²SCAN+rVV10": 1.67, "HSE06-D3(BJ)": 1.63, "rev-vdW-DF2": 1.23, "RPBE": 0.48, "ωB97M-V": 1.55}, {"member": "Cl", "r²SCAN+rVV10": 1.24, "HSE06-D3(BJ)": 1.32, "rev-vdW-DF2": 0.95, "RPBE": 0.19, "ωB97M-V": 1.13}, {"member": "Br", "r²SCAN+rVV10": 1.26, "HSE06-D3(BJ)": 1.41, "rev-vdW-DF2": 0.98, "RPBE": 0.15, "ωB97M-V": 1.16}], "agreement": {"margin": 0.03, "all methods but RPBE": {"on_each_member's_sign": {"agree": 3, "disagree": 0}, "on_each_pair's_order": {"agree": 2, "disagree": 0, "too_close_to_tell": 1}}, "all methods": {"on_each_member's_sign": {"agree": 3, "disagree": 0}, "on_each_pair's_order": {"agree": 2, "disagree": 1}}, "HSE06-D3(BJ) against r²SCAN+rVV10": {"on_each_member's_sign": {"agree": 3, "disagree": 0}, "on_each_pair's_order": {"agree": 2, "disagree": 0, "too_close_to_tell": 1}, "mean_difference": 0.0633, "mean_absolute_difference_as_percent_of_the_mean_size": 6.5, "mean_absolute_difference_in_changes_between_members_as_percent_of_their_mean_size": 44.2}, "rev-vdW-DF2 against r²SCAN+rVV10": {"on_each_member's_sign": {"agree": 3, "disagree": 0}, "on_each_pair's_order": {"agree": 2, "disagree": 0, "too_close_to_tell": 1}, "mean_difference": -0.337, "mean_absolute_difference_as_percent_of_the_mean_size": 24.2, "mean_absolute_difference_in_changes_between_members_as_percent_of_their_mean_size": 37.2}, "ωB97M-V against r²SCAN+rVV10": {"on_each_member's_sign": {"agree": 3, "disagree": 0}, "on_each_pair's_order": {"agree": 2, "disagree": 0, "too_close_to_tell": 1}, "mean_difference": -0.11, "mean_absolute_difference_as_percent_of_the_mean_size": 7.9, "mean_absolute_difference_in_changes_between_members_as_percent_of_their_mean_size": 4.7}, "RPBE against r²SCAN+rVV10": {"on_each_member's_sign": {"agree": 3, "disagree": 0}, "on_each_pair's_order": {"agree": 2, "disagree": 0, "too_close_to_tell": 1}, "mean_difference": -1.12, "mean_absolute_difference_as_percent_of_the_mean_size": 80.3, "mean_absolute_difference_in_changes_between_members_as_percent_of_their_mean_size": 32.6}}}]}